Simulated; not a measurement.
{"formula": "Gd2C2BrCl", "space_group": "Cm", "property": "magnetic ordering temperature, exchange couplings and magnons", "method": {"name": "r²SCAN linear response, with a classical Monte Carlo", "program": "The DFT code and UppASD 6.0.2"}, "notes": ["These values belong to the calculated collinear order, which may well not be the real one, and another order would have others.", "The spins are turned slightly, with all the electrons free to relax, and the energy is mapped on E = −Σ J e·e over pairs of unit vectors, so a positive J favours parallel spins.", "The model leaves out anisotropy, which can hold a collinear order against a small gain.", "The Curie–Weiss temperature is much rougher than an ordering temperature, and can have the wrong sign where couplings compete.", "A coupling's neighbours are the number of such pairs that an atom of its first site has, on average.", "An element's sites are numbered as they come in the structure.", "The remaining notes are on the crystal's structure and ground state.", "Without a U, r²SCAN+rVV10 can turn an insulating oxide or halide with moments into a metal."], "caution": "Some of these results are doubtful; see the notes after them.", "structure": {"cell": {"a": 6.969, "b": 3.808, "c": 9.633, "beta": 94.96}, "sites": [["Gd", "2a", 0, 0, 0], ["Gd", "2a", 0.2881, 0, 0.3107], ["C", "2a", 0.5701, 0, 0.1944], ["C", "2a", 0.7177, 0, 0.1161], ["Br", "2a", 0.3179, 0, 0.8032], ["Cl", "2a", 0.9648, 0, 0.4864]], "relaxed_in": "r²SCAN+rVV10", "starting_structure": "a calculated one from the Open Quantum Materials Database"}, "values": {"neel_temperature_K": null, "mean_field_temperature_K": null, "curie_weiss_temperature_K": -22, "model_keeps_the_order": false, "magnon_bandwidth_meV": null, "mean_spins_with_what_they_induce_μB": {"Gd1": 7.05, "Gd2": 7.04}, "chief_couplings": [{"pair": "Gd1–Gd2", "distance_Å": 3.46, "neighbours": 1, "spins": "opposed", "J_meV": 4.12}, {"pair": "Gd1–Gd2", "distance_Å": 3.94, "neighbours": 2, "spins": "parallel", "J_meV": -0.54}, {"pair": "Gd1–Gd2", "distance_Å": 6.01, "neighbours": 1, "spins": "opposed", "J_meV": -3.69}, {"pair": "Gd1–Gd2", "distance_Å": 8.3, "neighbours": 2, "spins": "parallel", "J_meV": 0.78}, {"pair": "Gd1–Gd1", "distance_Å": 3.81, "neighbours": 2, "spins": "parallel", "J_meV": 3.08}, {"pair": "Gd1–Gd1", "distance_Å": 3.97, "neighbours": 4, "spins": "opposed", "J_meV": -2.15}, {"pair": "Gd1–Gd1", "distance_Å": 10.14, "neighbours": 4, "spins": "opposed", "J_meV": -0.3}, {"pair": "Gd1–Gd1", "distance_Å": 10.14, "neighbours": 4, "spins": "parallel", "J_meV": 0.0}, {"pair": "Gd2–Gd2", "distance_Å": 3.81, "neighbours": 2, "spins": "parallel", "J_meV": 2.5}, {"pair": "Gd2–Gd2", "distance_Å": 3.97, "neighbours": 4, "spins": "opposed", "J_meV": -2.34}]}, "ground_state": {"method": "r²SCAN+rVV10", "program": "dft", "energy_above_hull_meV_per_atom": 1, "magnetic_order": "antiferromagnetic", "kind_of_order_is_decided_in_this_method": null}, "notes_on_the_results": {"notes": ["An oxide or a halide without a gap is often a false metal, whose couplings can be far from the real crystal's.", "In this calculation it is a metal.", "All of one atom's couplings add up to: Gd1 +22.8, Gd2 +22.6 meV. In such a sum each counts as positive where it favours this order. The model fades them out between 12 and 24 Å, and each sum is of the faded ones, though the chief couplings are given whole. Couplings that aren't listed change these sums markedly. In the model, parallel spins lie 14 meV per spin above this order, with the structure held.", "Cooled in UppASD, the model ends in a spiral or canted state, 0.19 meV per spin below this order. That gain is 1.7% of the cooled state's energy. In that state the Gd1–Gd2 pairs at 11.94 Å that are opposed in this order have a mean cosine of −0.31, and the Gd1–Gd2 pairs at 13.77 Å that are parallel in this order have a mean cosine of +0.11.", "In a classical Monte Carlo (UppASD) the cooled state orders at 60 K, against 89 K in mean field. Since that state isn't the collinear order that was calculated, neither of its temperatures is given as a value. Couplings from small turns may not hold so far from the calculated order, so they suggest only that turning some spins would lower it. In one direction its order has next to no stiffness, since its layers or chains are hardly coupled or since couplings cancel, and a lone layer or chain of such spins never quite orders. So the Monte Carlo's figure is only an estimate: the temperature at which the order spreads across the finite sample that was simulated, or across one of its layers. Whether and where the real crystal orders would depend on its anisotropy and on quantum fluctuations, which are left out.", "The response is on a k-mesh of 405 points, with a smearing of 0.1 eV.", "A metal's distant couplings converge slowly. In our test on 142 metals of up to 16 atoms, by the force theorem, a k-mesh 1.5 times as fine, with the couplings faded out by 36 Å, changed the mean-field temperature by a median 1%. It changed those stiffnesses and magnon speeds that we would give as values by a median 3%, and one in ten by over 14%, and it reversed the order's stability against small turns in 9 of the metals.", "The remaining notes are on the crystal's structure and ground state.", "Whether the kind of order is decided isn't given, since it didn't pass our checks.", "r²SCAN+rVV10 can choose the wrong magnetic order in a metal."]}, "run_times": {"this_property": ["r²SCAN single point (12 atoms, 60 k-points, spin-polarised, light settings): 19 s on 4 vCPUs (Intel Xeon).", "r²SCAN single point with exchange couplings (12 atoms, 405 k-points, spin-polarised): 28 min on 16 vCPUs (Intel Xeon).", "UppASD, classical Heisenberg Monte Carlo temperature scan with the model's ground state (4 spins and 1,840 couplings per cell, supercells of some thousands of spins): 16 min on 2 vCPUs (AMD EPYC).", "Together these used 8.1 vCPU-hours."]}}